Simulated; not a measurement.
{"material": "amorphous Zr₀.₇Nb₀.₃O₂.₁₅ on GaN", "family": "amorphous insulators on GaN and silicon carbide", "design": {"channel": "GaN", "host": "Zr", "guest": "Nb", "share": 0.3, "nitrogen": 0}, "what": "one periodic stack of amorphous Zr₀.₇Nb₀.₃O₂.₁₅ and GaN(0001), with two interfaces", "formula": "Ga120Nb10Zr23H18N120O80", "method": "Quenched from the melt with the learned potential PET-MAD, and partly relaxed in r²SCAN with the channel's inner planes held. The barriers use this stack's line-up, HSE06 edges for the channel, and dielectric-dependent PBE0 edges for the vibrating glass. The channel is two mirrored halves, whose backs are capped with hydrogen and face each other across a gap.", "check_against_measurements": {"summary": "Barriers for holes were compared with 18 photoemission values from three groups, mostly of simple oxides on GaN. A change of insulator within one group's values was 0.63 eV off, against 1.03 eV for predicting no change, but among the metal oxides alone it was hardly better than predicting no change. Barriers for electrons failed the same check (1.6 eV off, no better than no change), and oxynitrides, the interface's own dipole and the other properties are unchecked.", "properties": {"barrier for holes": {"bar": "missed, with an error in a change of 0.63 eV, where 0.5 was allowed and predicting no change gives 1.03", "least_change_taken_as_resolved": "0.65 eV"}}, "failed": {"barrier for electrons": "an error in a change of 1.63 eV, against a bar of 0.50 and 1.60 for predicting no change"}}, "known_limit": "Against 12 measured cases on GaN and SiC, ten of this method's conduction edges were within about 0.8 eV, as often high as low. MgO's was about 3 eV too low, and that of an oxide of Al and Ti 1.5 eV too high. So a change in the barrier for electrons between insulators was no better than predicting none.", "caveats": ["By our own rule, a cell is partly crystallised if its cations' strongest Bragg peak is over half a perfect crystal's. Glassy ones have 0.15 to 0.4 of it, and some lie between.", "The hybrid's gaps of these glasses can miss those of real films by about 2 eV either way. Silica's is 9.9 eV against a measured 8.9 (Afanas'ev and Stesmans, 2000), and MgO's barriers on GaN are 2.3 eV for holes and 0.1 for electrons, against a measured 1.2 and 2.8 (Supardan and colleagues, 2019)."], "against_photoemission": "This very pair wasn't compared. In the check's ZrO₂ on GaN, the insulator's conduction edge over the channel's valence edge is 0.32 eV below one group's measured value, and the barrier for holes is 0.75 eV above one group's measured value. This design may miss by another amount.", "quench_ps": 13.8, "partly_crystallised": false, "strongest_bragg_peak_of_the_cations": 0.336, "barriers_ev": {"electrons": 0.891, "holes": 1.009}, "r2scan_gap_at_one_k_point_ev": 2.288, "largest_force_left_ev_angstrom": 0.091, "structure_from_learned_potential": {"lattice_angstrom": [[9.567, 5.524, 0.0], [-9.567, 5.524, 0.0], [0.0, 0.0, 46.642]], "sites_fractional": [["Ga", 0.9941, 0.503, 0.6011], ["Ga", 0.1644, 0.8371, 0.6018], ["Ga", 0.9849, 0.989, 0.6041], ["Ga", 0.1655, 0.3373, 0.6026], ["Ga", 0.326, 0.6685, 0.6044], ["Ga", 0.3304, 0.1721, 0.6021], ["Ga", 0.5016, 0.5051, 0.6028], ["Ga", 0.6581, 0.8346, 0.5968], ["Ga", 0.4936, 0.999, 0.5992], ["Ga", 0.6607, 0.3319, 0.6019], ["Ga", 0.8344, 0.6655, 0.5987], ["Ga", 0.8271, 0.1668, 0.6023], ["N", 0.1616, 0.6681, 0.5879], ["N", 0.3307, 0.0069, 0.5877], ["N", 0.1555, 0.1628, 0.5905], ["N", 0.3325, 0.5037, 0.589], ["N", 0.4883, 0.8296, 0.5862], ["N", 0.4977, 0.3375, 0.5879], ["N", 0.666, 0.6688, 0.5875], ["N", 0.8287, 0.0028, 0.5873], ["N", 0.6627, 0.167, 0.5877], ["N", 0.8274, 0.4959, 0.5865], ["N", 0.9985, 0.8345, 0.5872], ["N", 0.9966, 0.3337, 0.5896], ["Ga", 0.1667, 0.6671, 0.5463], ["Ga", 0.3327, 0.0011, 0.5459], ["Ga", 0.1647, 0.1657, 0.5471], ["Ga", 0.3337, 0.5013, 0.5468], ["Ga", 0.497, 0.8321, 0.545], ["Ga", 0.5, 0.334, 0.5462], ["Ga", 0.6661, 0.6658, 0.5454], ["Ga", 0.8342, 0.0014, 0.5457], ["Ga", 0.6667, 0.1671, 0.5459], ["Ga", 0.8327, 0.4989, 0.5453], ["Ga", 0.0006, 0.8342, 0.5458], ["Ga", 0.9997, 0.3333, 0.5466], ["N", 0.0, 0.5, 0.5321], ["N", 0.1667, 0.8333, 0.5321], ["N", 0.0, 0.0, 0.5321], ["N", 0.1667, 0.3333, 0.5321], ["N", 0.3333, 0.6667, 0.5321], ["N", 0.3333, 0.1667, 0.5321], ["N", 0.5, 0.5, 0.5321], ["N", 0.6667, 0.8333, 0.5321], ["N", 0.5, 0.0, 0.5321], ["N", 0.6667, 0.3333, 0.5321], ["N", 0.8333, 0.6667, 0.5321], ["N", 0.8333, 0.1667, 0.5321], ["Ga", 0.0, 0.5, 0.4902], ["Ga", 0.1667, 0.8333, 0.4902], ["Ga", 0.0, 0.0, 0.4902], ["Ga", 0.1667, 0.3333, 0.4902], ["Ga", 0.3333, 0.6667, 0.4902], ["Ga", 0.3333, 0.1667, 0.4902], ["Ga", 0.5, 0.5, 0.4902], ["Ga", 0.6667, 0.8333, 0.4902], ["Ga", 0.5, 0.0, 0.4902], ["Ga", 0.6667, 0.3333, 0.4902], ["Ga", 0.8333, 0.6667, 0.4902], ["Ga", 0.8333, 0.1667, 0.4902], ["N", 0.1667, 0.6667, 0.4765], ["N", 0.3333, 1.0, 0.4765], ["N", 0.1667, 0.1667, 0.4765], ["N", 0.3333, 0.5, 0.4765], ["N", 0.5, 0.8333, 0.4765], ["N", 0.5, 0.3333, 0.4765], ["N", 0.6667, 0.6667, 0.4765], ["N", 0.8333, 1.0, 0.4765], ["N", 0.6667, 0.1667, 0.4765], ["N", 0.8333, 0.5, 0.4765], ["N", 0.0, 0.8333, 0.4765], ["N", 1.0, 0.3333, 0.4765], ["Ga", 0.1667, 0.6667, 0.4345], ["Ga", 0.3333, 1.0, 0.4345], ["Ga", 0.1667, 0.1667, 0.4345], ["Ga", 0.3333, 0.5, 0.4345], ["Ga", 0.5, 0.8333, 0.4345], ["Ga", 0.5, 0.3333, 0.4345], ["Ga", 0.6667, 0.6667, 0.4345], ["Ga", 0.8333, 1.0, 0.4345], ["Ga", 0.6667, 0.1667, 0.4345], ["Ga", 0.8333, 0.5, 0.4345], ["Ga", 0.0, 0.8333, 0.4345], ["Ga", 1.0, 0.3333, 0.4345], ["N", 0.0, 0.5, 0.4208], ["N", 0.1667, 0.8333, 0.4208], ["N", 0.0, 0.0, 0.4208], ["N", 0.1667, 0.3333, 0.4208], ["N", 0.3333, 0.6667, 0.4208], ["N", 0.3333, 0.1667, 0.4208], ["N", 0.5, 0.5, 0.4208], ["N", 0.6667, 0.8333, 0.4208], ["N", 0.5, 0.0, 0.4208], ["N", 0.6667, 0.3333, 0.4208], ["N", 0.8333, 0.6667, 0.4208], ["N", 0.8333, 0.1667, 0.4208], ["Ga", 0.0, 0.5, 0.3788], ["Ga", 0.1667, 0.8333, 0.3788], ["Ga", 0.0, 0.0, 0.3788], ["Ga", 0.1667, 0.3333, 0.3788], ["Ga", 0.3333, 0.6667, 0.3788], ["Ga", 0.3333, 0.1667, 0.3788], ["Ga", 0.5, 0.5, 0.3788], ["Ga", 0.6667, 0.8333, 0.3788], ["Ga", 0.5, 0.0, 0.3788], ["Ga", 0.6667, 0.3333, 0.3788], ["Ga", 0.8333, 0.6667, 0.3788], ["Ga", 0.8333, 0.1667, 0.3788], ["N", 0.1667, 0.6667, 0.3651], ["N", 0.3333, 1.0, 0.3651], ["N", 0.1667, 0.1667, 0.3651], ["N", 0.3333, 0.5, 0.3651], ["N", 0.5, 0.8333, 0.3651], ["N", 0.5, 0.3333, 0.3651], ["N", 0.6667, 0.6667, 0.3651], ["N", 0.8333, 1.0, 0.3651], ["N", 0.6667, 0.1667, 0.3651], ["N", 0.8333, 0.5, 0.3651], ["N", 0.0, 0.8333, 0.3651], ["N", 1.0, 0.3333, 0.3651], ["H", 0.3333, 1.0, 0.3432], ["H", 0.1667, 0.1667, 0.3432], ["H", 0.3333, 0.5, 0.3432], ["H", 0.5, 0.8333, 0.3432], ["H", 0.6667, 0.6667, 0.3432], ["H", 0.6667, 0.1667, 0.3432], ["H", 0.8333, 0.5, 0.3432], ["H", 0.0, 0.8333, 0.3432], ["H", 1.0, 0.3333, 0.3432], ["Ga", 0.0045, 0.5, 0.002], ["Ga", 0.1702, 0.8388, 0.0014], ["Ga", 0.0035, 0.0026, 0.9991], ["Ga", 0.1751, 0.3391, 0.0003], ["Ga", 0.3351, 0.6725, 0.9991], ["Ga", 0.3397, 0.1727, 0.0007], ["Ga", 0.5049, 0.5078, 0.9989], ["Ga", 0.6701, 0.8398, 0.0008], ["Ga", 0.5077, 0.0082, 0.9999], ["Ga", 0.6755, 0.3388, 0.9979], ["Ga", 0.8399, 0.6685, 0.9972], ["Ga", 0.8389, 0.1696, 0.0006], ["N", 0.1696, 0.67, 0.0141], ["N", 0.3407, 0.0071, 0.0139], ["N", 0.1719, 0.1696, 0.0135], ["N", 0.3382, 0.5073, 0.0135], ["N", 0.5012, 0.8385, 0.0138], ["N", 0.5088, 0.3419, 0.0127], ["N", 0.6735, 0.672, 0.0122], ["N", 0.8377, 0.0025, 0.0142], ["N", 0.6741, 0.174, 0.0137], ["N", 0.8367, 0.5024, 0.0137], ["N", 0.0009, 0.836, 0.0132], ["N", 0.0067, 0.3333, 0.0144], ["Ga", 0.1675, 0.667, 0.0557], ["Ga", 0.3348, 0.0012, 0.0557], ["Ga", 0.1671, 0.1667, 0.0554], ["Ga", 0.3341, 0.5012, 0.0554], ["Ga", 0.4998, 0.834, 0.0555], ["Ga", 0.5021, 0.3351, 0.055], ["Ga", 0.6681, 0.6672, 0.0547], ["Ga", 0.8341, 0.0003, 0.0557], ["Ga", 0.6678, 0.1682, 0.0554], ["Ga", 0.833, 0.5002, 0.0553], ["Ga", 0.9991, 0.8332, 0.0551], ["Ga", 0.0009, 0.3329, 0.0559], ["N", 0.0, 0.5, 0.0694], ["N", 0.1667, 0.8333, 0.0694], ["N", 0.0, 0.0, 0.0694], ["N", 0.1667, 0.3333, 0.0694], ["N", 0.3333, 0.6667, 0.0694], ["N", 0.3333, 0.1667, 0.0694], ["N", 0.5, 0.5, 0.0694], ["N", 0.6667, 0.8333, 0.0694], ["N", 0.5, 0.0, 0.0694], ["N", 0.6667, 0.3333, 0.0694], ["N", 0.8333, 0.6667, 0.0694], ["N", 0.8333, 0.1667, 0.0694], ["Ga", 0.0, 0.5, 0.1114], ["Ga", 0.1667, 0.8333, 0.1114], ["Ga", 0.0, 0.0, 0.1114], ["Ga", 0.1667, 0.3333, 0.1114], ["Ga", 0.3333, 0.6667, 0.1114], ["Ga", 0.3333, 0.1667, 0.1114], ["Ga", 0.5, 0.5, 0.1114], ["Ga", 0.6667, 0.8333, 0.1114], ["Ga", 0.5, 0.0, 0.1114], ["Ga", 0.6667, 0.3333, 0.1114], ["Ga", 0.8333, 0.6667, 0.1114], ["Ga", 0.8333, 0.1667, 0.1114], ["N", 0.1667, 0.6667, 0.1251], ["N", 0.3333, 1.0, 0.1251], ["N", 0.1667, 0.1667, 0.1251], ["N", 0.3333, 0.5, 0.1251], ["N", 0.5, 0.8333, 0.1251], ["N", 0.5, 0.3333, 0.1251], ["N", 0.6667, 0.6667, 0.1251], ["N", 0.8333, 1.0, 0.1251], ["N", 0.6667, 0.1667, 0.1251], ["N", 0.8333, 0.5, 0.1251], ["N", 0.0, 0.8333, 0.1251], ["N", 1.0, 0.3333, 0.1251], ["Ga", 0.1667, 0.6667, 0.167], ["Ga", 0.3333, 1.0, 0.167], ["Ga", 0.1667, 0.1667, 0.167], ["Ga", 0.3333, 0.5, 0.167], ["Ga", 0.5, 0.8333, 0.167], ["Ga", 0.5, 0.3333, 0.167], ["Ga", 0.6667, 0.6667, 0.167], ["Ga", 0.8333, 1.0, 0.167], ["Ga", 0.6667, 0.1667, 0.167], ["Ga", 0.8333, 0.5, 0.167], ["Ga", 0.0, 0.8333, 0.167], ["Ga", 1.0, 0.3333, 0.167], ["N", 0.0, 0.5, 0.1808], ["N", 0.1667, 0.8333, 0.1808], ["N", 0.0, 0.0, 0.1808], ["N", 0.1667, 0.3333, 0.1808], ["N", 0.3333, 0.6667, 0.1808], ["N", 0.3333, 0.1667, 0.1808], ["N", 0.5, 0.5, 0.1808], ["N", 0.6667, 0.8333, 0.1808], ["N", 0.5, 0.0, 0.1808], ["N", 0.6667, 0.3333, 0.1808], ["N", 0.8333, 0.6667, 0.1808], ["N", 0.8333, 0.1667, 0.1808], ["Ga", 0.0, 0.5, 0.2227], ["Ga", 0.1667, 0.8333, 0.2227], ["Ga", 0.0, 0.0, 0.2227], ["Ga", 0.1667, 0.3333, 0.2227], ["Ga", 0.3333, 0.6667, 0.2227], ["Ga", 0.3333, 0.1667, 0.2227], ["Ga", 0.5, 0.5, 0.2227], ["Ga", 0.6667, 0.8333, 0.2227], ["Ga", 0.5, 0.0, 0.2227], ["Ga", 0.6667, 0.3333, 0.2227], ["Ga", 0.8333, 0.6667, 0.2227], ["Ga", 0.8333, 0.1667, 0.2227], ["N", 0.1667, 0.6667, 0.2365], ["N", 0.3333, 1.0, 0.2365], ["N", 0.1667, 0.1667, 0.2365], ["N", 0.3333, 0.5, 0.2365], ["N", 0.5, 0.8333, 0.2365], ["N", 0.5, 0.3333, 0.2365], ["N", 0.6667, 0.6667, 0.2365], ["N", 0.8333, 1.0, 0.2365], ["N", 0.6667, 0.1667, 0.2365], ["N", 0.8333, 0.5, 0.2365], ["N", 0.0, 0.8333, 0.2365], ["N", 1.0, 0.3333, 0.2365], ["H", 0.3333, 1.0, 0.2583], ["H", 0.1667, 0.1667, 0.2583], ["H", 0.3333, 0.5, 0.2583], ["H", 0.5, 0.8333, 0.2583], ["H", 0.6667, 0.6667, 0.2583], ["H", 0.6667, 0.1667, 0.2583], ["H", 0.8333, 0.5, 0.2583], ["H", 0.0, 0.8333, 0.2583], ["H", 1.0, 0.3333, 0.2583], ["O", 0.8252, 0.6444, 0.6383], ["O", 0.5385, 0.0816, 0.7984], ["O", 0.9055, 0.4483, 0.6941], ["O", 0.3633, 0.025, 0.9181], ["O", 0.4863, 0.5265, 0.9595], ["O", 0.4053, 0.0858, 0.8569], ["Zr", 0.8897, 0.51, 0.9372], ["O", 0.9007, 0.8661, 0.8673], ["O", 0.6653, 0.3337, 0.6414], ["O", 0.5216, 0.3418, 0.7078], ["O", 0.5346, 0.9016, 0.858], ["O", 0.8223, 0.0823, 0.8505], ["Zr", 0.0236, 0.1755, 0.9377], ["O", 0.9732, 0.503, 0.6408], ["O", 0.7238, 0.6104, 0.6899], ["Nb", 0.3669, 0.1642, 0.7187], ["Zr", 0.7083, 0.0624, 0.8117], ["O", 0.0771, 0.9555, 0.8197], ["Nb", 0.354, 0.3691, 0.9302], ["Zr", 0.626, 0.9267, 0.7276], ["O", 0.7853, 0.1302, 0.7192], ["O", 0.2135, 0.1631, 0.7435], ["O", 0.0881, 0.6411, 0.9166], ["Zr", 0.6867, 0.0243, 0.9328], ["O", 0.8168, 0.7018, 0.8087], ["Nb", 0.6507, 0.9819, 0.6598], ["O", 0.2911, 0.6715, 0.6434], ["O", 0.6475, 0.8531, 0.9618], ["Zr", 0.7926, 0.4845, 0.665], ["O", 0.7938, 0.14, 0.6425], ["O", 0.3902, 0.5257, 0.9099], ["O", 0.1939, 0.2368, 0.9114], ["O", 0.3782, 0.2093, 0.961], ["Zr", 0.7275, 0.8869, 0.8664], ["O", 0.3433, 0.2347, 0.64], ["Zr", 0.835, 0.2552, 0.8715], ["O", 0.9943, 0.469, 0.9635], ["O", 0.6846, 0.336, 0.9562], ["Zr", 0.5099, 0.2145, 0.8245], ["O", 0.7853, 0.3698, 0.7506], ["O", 0.2505, 0.2454, 0.6934], ["O", 0.5428, 0.6053, 0.8011], ["Zr", 0.2291, 0.3563, 0.7276], ["O", 0.9811, 0.5324, 0.791], ["Nb", 0.4401, 0.9735, 0.8809], ["O", 0.9093, 0.9193, 0.64], ["Zr", 0.914, 0.3243, 0.7252], ["O", 0.4911, 0.9711, 0.6385], ["Zr", 0.7237, 0.7932, 0.779], ["O", 0.6896, 0.9596, 0.7702], ["Zr", 0.0987, 0.589, 0.8733], ["O", 0.5291, 0.9624, 0.6903], ["O", 0.8747, 0.2211, 0.7961], ["O", 0.513, 0.5246, 0.6435], ["Zr", 0.0537, 0.3909, 0.8005], ["O", 0.4696, 0.3837, 0.8368], ["O", 0.3122, 0.0229, 0.6928], ["Nb", 0.9576, 0.79, 0.8389], ["O", 0.6268, 0.7428, 0.7384], ["O", 0.7833, 0.59, 0.8572], ["Zr", 0.5059, 0.7032, 0.9343], ["O", 0.1912, 0.3347, 0.9602], ["O", 0.581, 0.6706, 0.8568], ["O", 0.0958, 0.3772, 0.6993], ["O", 0.1867, 0.8678, 0.64], ["O", 0.8502, 0.6393, 0.9586], ["Zr", 0.7503, 0.7617, 0.6585], ["Zr", 0.3119, 0.8669, 0.6686], ["O", 0.2779, 0.6137, 0.8605], ["O", 0.5398, 0.0524, 0.9606], ["O", 0.7414, 0.6027, 0.7559], ["O", 0.1917, 0.9285, 0.7706], ["O", 0.4053, 0.4365, 0.7542], ["O", 0.3398, 0.6913, 0.9588], ["O", 0.4691, 0.8594, 0.9182], ["Nb", 0.8065, 0.4975, 0.7772], ["O", 0.1866, 0.8554, 0.9632], ["Nb", 0.5053, 0.1904, 0.9361], ["O", 0.8917, 0.4265, 0.8958], ["Nb", 0.3438, 0.3722, 0.6621], ["O", 0.6672, 0.4113, 0.8051], ["O", 0.0043, 0.3988, 0.8469], ["Zr", 0.3779, 0.934, 0.7732], ["O", 0.8693, 0.139, 0.9068], ["O", 0.6246, 0.8221, 0.6366], ["O", 0.4918, 0.3289, 0.9137], ["O", 0.197, 0.3832, 0.6433], ["Nb", 0.6369, 0.5615, 0.8351], ["Zr", 0.4182, 0.688, 0.8293], ["O", 0.9361, 0.9416, 0.7716], ["O", 0.0617, 0.7061, 0.8468], ["Zr", 0.2648, 0.8038, 0.9326], ["Zr", 0.123, 0.5267, 0.6694], ["O", 0.3749, 0.7992, 0.8039], ["O", 0.1881, 0.6962, 0.6914], ["O", 0.1462, 0.2374, 0.7941], ["O", 0.2692, 0.4962, 0.8097], ["O", 0.399, 0.506, 0.6999], ["O", 0.6872, 0.2161, 0.8425], ["O", 0.6896, 0.8658, 0.8186], ["O", 0.4336, 0.8595, 0.7418], ["O", 0.844, 0.1549, 0.961], ["Zr", 0.3577, 0.379, 0.7965], ["Zr", 0.5797, 0.5453, 0.723], ["O", 0.3507, 0.1871, 0.798], ["O", 0.7163, 0.8882, 0.6872], ["O", 0.2661, 0.8207, 0.8844], ["O", 0.6807, 0.8527, 0.9082], ["O", 0.0068, 0.0241, 0.9599], ["Nb", 0.1236, 0.0483, 0.7815], ["O", 0.6224, 0.1352, 0.9041], ["O", 0.0816, 0.3768, 0.754], ["O", 0.448, 0.1162, 0.7464]]}, "structure_after_r2scan": {"lattice_angstrom": [[9.567, 5.524, 0.0], [-9.567, 5.524, 0.0], [0.0, 0.0, 46.642]], "sites_fractional": [["Ga", 0.9949, 0.5022, 0.6009], ["Ga", 0.1657, 0.8348, 0.6022], ["Ga", 0.9929, 0.9931, 0.6035], ["Ga", 0.1648, 0.3352, 0.6022], ["Ga", 0.3259, 0.6646, 0.6043], ["Ga", 0.3307, 0.1692, 0.602], ["Ga", 0.499, 0.5, 0.6025], ["Ga", 0.6609, 0.8301, 0.5982], ["Ga", 0.4959, 0.9964, 0.5999], ["Ga", 0.6614, 0.3306, 0.6018], ["Ga", 0.8335, 0.6643, 0.5989], ["Ga", 0.8278, 0.1642, 0.6025], ["N", 0.1632, 0.6666, 0.5878], ["N", 0.3327, 0.0041, 0.588], ["N", 0.1589, 0.164, 0.5894], ["N", 0.3316, 0.5011, 0.5887], ["N", 0.4921, 0.8269, 0.5871], ["N", 0.4976, 0.334, 0.5878], ["N", 0.6646, 0.6644, 0.5874], ["N", 0.8305, 0.9998, 0.5879], ["N", 0.6635, 0.1651, 0.588], ["N", 0.8278, 0.4954, 0.5866], ["N", 0.9997, 0.8332, 0.5874], ["N", 0.996, 0.3321, 0.5895], ["Ga", 0.1669, 0.6671, 0.5463], ["Ga", 0.3331, 0.0009, 0.5461], ["Ga", 0.1653, 0.1661, 0.5467], ["Ga", 0.3335, 0.501, 0.5466], ["Ga", 0.4978, 0.8316, 0.5456], ["Ga", 0.4999, 0.3336, 0.5462], ["Ga", 0.6659, 0.6655, 0.5455], ["Ga", 0.8341, 0.0008, 0.546], ["Ga", 0.6666, 0.1669, 0.546], ["Ga", 0.8326, 0.499, 0.5454], ["Ga", 0.0008, 0.834, 0.5459], ["Ga", 0.9996, 0.3331, 0.5465], ["N", 0.0, 0.5, 0.5321], ["N", 0.1667, 0.8333, 0.5321], ["N", 0.0, 0.0, 0.5321], ["N", 0.1667, 0.3333, 0.5321], ["N", 0.3333, 0.6667, 0.5321], ["N", 0.3333, 0.1667, 0.5321], ["N", 0.5, 0.5, 0.5321], ["N", 0.6667, 0.8333, 0.5321], ["N", 0.5, 0.0, 0.5321], ["N", 0.6667, 0.3333, 0.5321], ["N", 0.8333, 0.6667, 0.5321], ["N", 0.8333, 0.1667, 0.5321], ["Ga", 0.0, 0.5, 0.4902], ["Ga", 0.1667, 0.8333, 0.4902], ["Ga", 0.0, 0.0, 0.4902], ["Ga", 0.1667, 0.3333, 0.4902], ["Ga", 0.3333, 0.6667, 0.4902], ["Ga", 0.3333, 0.1667, 0.4902], ["Ga", 0.5, 0.5, 0.4902], ["Ga", 0.6667, 0.8333, 0.4902], ["Ga", 0.5, 0.0, 0.4902], ["Ga", 0.6667, 0.3333, 0.4902], ["Ga", 0.8333, 0.6667, 0.4902], ["Ga", 0.8333, 0.1667, 0.4902], ["N", 0.1667, 0.6667, 0.4765], ["N", 0.3333, 1.0, 0.4765], ["N", 0.1667, 0.1667, 0.4765], ["N", 0.3333, 0.5, 0.4765], ["N", 0.5, 0.8333, 0.4765], ["N", 0.5, 0.3333, 0.4765], ["N", 0.6667, 0.6667, 0.4765], ["N", 0.8333, 1.0, 0.4765], ["N", 0.6667, 0.1667, 0.4765], ["N", 0.8333, 0.5, 0.4765], ["N", 0.0, 0.8333, 0.4765], ["N", 1.0, 0.3333, 0.4765], ["Ga", 0.1667, 0.6667, 0.4345], ["Ga", 0.3333, 1.0, 0.4345], ["Ga", 0.1667, 0.1667, 0.4345], ["Ga", 0.3333, 0.5, 0.4345], ["Ga", 0.5, 0.8333, 0.4345], ["Ga", 0.5, 0.3333, 0.4345], ["Ga", 0.6667, 0.6667, 0.4345], ["Ga", 0.8333, 1.0, 0.4345], ["Ga", 0.6667, 0.1667, 0.4345], ["Ga", 0.8333, 0.5, 0.4345], ["Ga", 0.0, 0.8333, 0.4345], ["Ga", 1.0, 0.3333, 0.4345], ["N", 0.0, 0.5, 0.4208], ["N", 0.1667, 0.8333, 0.4208], ["N", 0.0, 0.0, 0.4208], ["N", 0.1667, 0.3333, 0.4208], ["N", 0.3333, 0.6667, 0.4208], ["N", 0.3333, 0.1667, 0.4208], ["N", 0.5, 0.5, 0.4208], ["N", 0.6667, 0.8333, 0.4208], ["N", 0.5, 0.0, 0.4208], ["N", 0.6667, 0.3333, 0.4208], ["N", 0.8333, 0.6667, 0.4208], ["N", 0.8333, 0.1667, 0.4208], ["Ga", 0.0, 0.5, 0.3788], ["Ga", 0.1667, 0.8333, 0.3788], ["Ga", 0.0, 0.0, 0.3788], ["Ga", 0.1667, 0.3333, 0.3788], ["Ga", 0.3333, 0.6667, 0.3788], ["Ga", 0.3333, 0.1667, 0.3788], ["Ga", 0.5, 0.5, 0.3788], ["Ga", 0.6667, 0.8333, 0.3788], ["Ga", 0.5, 0.0, 0.3788], ["Ga", 0.6667, 0.3333, 0.3788], ["Ga", 0.8333, 0.6667, 0.3788], ["Ga", 0.8333, 0.1667, 0.3788], ["N", 0.1667, 0.6667, 0.3651], ["N", 0.3333, 1.0, 0.3651], ["N", 0.1667, 0.1667, 0.3651], ["N", 0.3333, 0.5, 0.3651], ["N", 0.5, 0.8333, 0.3651], ["N", 0.5, 0.3333, 0.3651], ["N", 0.6667, 0.6667, 0.3651], ["N", 0.8333, 1.0, 0.3651], ["N", 0.6667, 0.1667, 0.3651], ["N", 0.8333, 0.5, 0.3651], ["N", 0.0, 0.8333, 0.3651], ["N", 1.0, 0.3333, 0.3651], ["H", 0.3333, 1.0, 0.3432], ["H", 0.1667, 0.1667, 0.3432], ["H", 0.3333, 0.5, 0.3432], ["H", 0.5, 0.8333, 0.3432], ["H", 0.6667, 0.6667, 0.3432], ["H", 0.6667, 0.1667, 0.3432], ["H", 0.8333, 0.5, 0.3432], ["H", 0.0, 0.8333, 0.3432], ["H", 1.0, 0.3333, 0.3432], ["Ga", 0.0028, 0.4966, 0.0019], ["Ga", 0.169, 0.8359, 0.0014], ["Ga", 0.0019, 0.9989, 0.9995], ["Ga", 0.1736, 0.3357, 0.0002], ["Ga", 0.3335, 0.6693, 0.9993], ["Ga", 0.3385, 0.1697, 0.0007], ["Ga", 0.5036, 0.5042, 0.9992], ["Ga", 0.6687, 0.8364, 0.001], ["Ga", 0.5063, 0.005, 0.0001], ["Ga", 0.6738, 0.3353, 0.9979], ["Ga", 0.8388, 0.6648, 0.9971], ["Ga", 0.8376, 0.1664, 0.0005], ["N", 0.1683, 0.6669, 0.014], ["N", 0.3394, 0.0044, 0.0139], ["N", 0.1709, 0.1667, 0.0135], ["N", 0.337, 0.5042, 0.0135], ["N", 0.4999, 0.8356, 0.0139], ["N", 0.5075, 0.3386, 0.0127], ["N", 0.6724, 0.6689, 0.0122], ["N", 0.8364, 0.9997, 0.0143], ["N", 0.6731, 0.171, 0.0137], ["N", 0.8353, 0.4989, 0.0138], ["N", 0.9998, 0.8325, 0.0133], ["N", 0.0055, 0.3302, 0.0144], ["Ga", 0.1672, 0.6666, 0.0557], ["Ga", 0.3346, 0.0009, 0.0557], ["Ga", 0.167, 0.1665, 0.0554], ["Ga", 0.3338, 0.5008, 0.0554], ["Ga", 0.4995, 0.8337, 0.0556], ["Ga", 0.5019, 0.3346, 0.055], ["Ga", 0.6681, 0.6668, 0.0548], ["Ga", 0.8339, 0.0001, 0.0557], ["Ga", 0.6677, 0.168, 0.0554], ["Ga", 0.8328, 0.4998, 0.0553], ["Ga", 0.9989, 0.8327, 0.0552], ["Ga", 0.0007, 0.3325, 0.0559], ["N", 0.0, 0.5, 0.0694], ["N", 0.1667, 0.8333, 0.0694], ["N", 0.0, 0.0, 0.0694], ["N", 0.1667, 0.3333, 0.0694], ["N", 0.3333, 0.6667, 0.0694], ["N", 0.3333, 0.1667, 0.0694], ["N", 0.5, 0.5, 0.0694], ["N", 0.6667, 0.8333, 0.0694], ["N", 0.5, 0.0, 0.0694], ["N", 0.6667, 0.3333, 0.0694], ["N", 0.8333, 0.6667, 0.0694], ["N", 0.8333, 0.1667, 0.0694], ["Ga", 0.0, 0.5, 0.1114], ["Ga", 0.1667, 0.8333, 0.1114], ["Ga", 0.0, 0.0, 0.1114], ["Ga", 0.1667, 0.3333, 0.1114], ["Ga", 0.3333, 0.6667, 0.1114], ["Ga", 0.3333, 0.1667, 0.1114], ["Ga", 0.5, 0.5, 0.1114], ["Ga", 0.6667, 0.8333, 0.1114], ["Ga", 0.5, 0.0, 0.1114], ["Ga", 0.6667, 0.3333, 0.1114], ["Ga", 0.8333, 0.6667, 0.1114], ["Ga", 0.8333, 0.1667, 0.1114], ["N", 0.1667, 0.6667, 0.1251], ["N", 0.3333, 1.0, 0.1251], ["N", 0.1667, 0.1667, 0.1251], ["N", 0.3333, 0.5, 0.1251], ["N", 0.5, 0.8333, 0.1251], ["N", 0.5, 0.3333, 0.1251], ["N", 0.6667, 0.6667, 0.1251], ["N", 0.8333, 1.0, 0.1251], ["N", 0.6667, 0.1667, 0.1251], ["N", 0.8333, 0.5, 0.1251], ["N", 0.0, 0.8333, 0.1251], ["N", 1.0, 0.3333, 0.1251], ["Ga", 0.1667, 0.6667, 0.167], ["Ga", 0.3333, 1.0, 0.167], ["Ga", 0.1667, 0.1667, 0.167], ["Ga", 0.3333, 0.5, 0.167], ["Ga", 0.5, 0.8333, 0.167], ["Ga", 0.5, 0.3333, 0.167], ["Ga", 0.6667, 0.6667, 0.167], ["Ga", 0.8333, 1.0, 0.167], ["Ga", 0.6667, 0.1667, 0.167], ["Ga", 0.8333, 0.5, 0.167], ["Ga", 0.0, 0.8333, 0.167], ["Ga", 1.0, 0.3333, 0.167], ["N", 0.0, 0.5, 0.1808], ["N", 0.1667, 0.8333, 0.1808], ["N", 0.0, 0.0, 0.1808], ["N", 0.1667, 0.3333, 0.1808], ["N", 0.3333, 0.6667, 0.1808], ["N", 0.3333, 0.1667, 0.1808], ["N", 0.5, 0.5, 0.1808], ["N", 0.6667, 0.8333, 0.1808], ["N", 0.5, 0.0, 0.1808], ["N", 0.6667, 0.3333, 0.1808], ["N", 0.8333, 0.6667, 0.1808], ["N", 0.8333, 0.1667, 0.1808], ["Ga", 0.0, 0.5, 0.2227], ["Ga", 0.1667, 0.8333, 0.2227], ["Ga", 0.0, 0.0, 0.2227], ["Ga", 0.1667, 0.3333, 0.2227], ["Ga", 0.3333, 0.6667, 0.2227], ["Ga", 0.3333, 0.1667, 0.2227], ["Ga", 0.5, 0.5, 0.2227], ["Ga", 0.6667, 0.8333, 0.2227], ["Ga", 0.5, 0.0, 0.2227], ["Ga", 0.6667, 0.3333, 0.2227], ["Ga", 0.8333, 0.6667, 0.2227], ["Ga", 0.8333, 0.1667, 0.2227], ["N", 0.1667, 0.6667, 0.2365], ["N", 0.3333, 1.0, 0.2365], ["N", 0.1667, 0.1667, 0.2365], ["N", 0.3333, 0.5, 0.2365], ["N", 0.5, 0.8333, 0.2365], ["N", 0.5, 0.3333, 0.2365], ["N", 0.6667, 0.6667, 0.2365], ["N", 0.8333, 1.0, 0.2365], ["N", 0.6667, 0.1667, 0.2365], ["N", 0.8333, 0.5, 0.2365], ["N", 0.0, 0.8333, 0.2365], ["N", 1.0, 0.3333, 0.2365], ["H", 0.3333, 1.0, 0.2583], ["H", 0.1667, 0.1667, 0.2583], ["H", 0.3333, 0.5, 0.2583], ["H", 0.5, 0.8333, 0.2583], ["H", 0.6667, 0.6667, 0.2583], ["H", 0.6667, 0.1667, 0.2583], ["H", 0.8333, 0.5, 0.2583], ["H", 0.0, 0.8333, 0.2583], ["H", 1.0, 0.3333, 0.2583], ["O", 0.8256, 0.6504, 0.6384], ["O", 0.5338, 0.0614, 0.799], ["O", 0.9063, 0.4379, 0.6927], ["O", 0.3602, 0.0143, 0.9179], ["O", 0.4842, 0.5172, 0.9597], ["O", 0.4009, 0.0689, 0.8568], ["Zr", 0.886, 0.5014, 0.9373], ["O", 0.8943, 0.8455, 0.8676], ["O", 0.665, 0.3366, 0.6412], ["O", 0.5279, 0.3317, 0.7099], ["O", 0.53, 0.8831, 0.8581], ["O", 0.8175, 0.0645, 0.8508], ["Zr", 0.0208, 0.1646, 0.9379], ["O", 0.9747, 0.5054, 0.6404], ["O", 0.7343, 0.6111, 0.6904], ["Nb", 0.3694, 0.1527, 0.7192], ["Zr", 0.7056, 0.0442, 0.8119], ["O", 0.0741, 0.939, 0.8201], ["Nb", 0.3507, 0.3572, 0.9305], ["Zr", 0.6281, 0.9172, 0.7287], ["O", 0.7808, 0.1251, 0.7195], ["O", 0.2122, 0.1469, 0.7441], ["O", 0.0827, 0.6329, 0.9167], ["Zr", 0.6832, 0.0123, 0.9332], ["O", 0.8162, 0.6827, 0.8087], ["Nb", 0.6595, 0.9782, 0.6608], ["O", 0.2927, 0.6614, 0.6435], ["O", 0.644, 0.8441, 0.9621], ["Zr", 0.7959, 0.485, 0.6647], ["O", 0.7959, 0.1375, 0.6425], ["O", 0.3843, 0.5143, 0.9105], ["O", 0.1912, 0.224, 0.9118], ["O", 0.375, 0.2, 0.9608], ["Zr", 0.7237, 0.8696, 0.8669], ["O", 0.3284, 0.2143, 0.6403], ["Zr", 0.8313, 0.2391, 0.8721], ["O", 0.9904, 0.4613, 0.9636], ["O", 0.6806, 0.3268, 0.9564], ["Zr", 0.5081, 0.1966, 0.8248], ["O", 0.7907, 0.3687, 0.7501], ["O", 0.2535, 0.2316, 0.6947], ["O", 0.5411, 0.5871, 0.8017], ["Zr", 0.2287, 0.3424, 0.7282], ["O", 0.9788, 0.5169, 0.7921], ["Nb", 0.4386, 0.9587, 0.8811], ["O", 0.9488, 0.9444, 0.6416], ["Zr", 0.915, 0.3178, 0.7251], ["O", 0.5003, 0.962, 0.6388], ["Zr", 0.7225, 0.7758, 0.7792], ["O", 0.6907, 0.9458, 0.7707], ["Zr", 0.0942, 0.5729, 0.8741], ["O", 0.5284, 0.9399, 0.6905], ["O", 0.8716, 0.2055, 0.7969], ["O", 0.4922, 0.4985, 0.6425], ["Zr", 0.0507, 0.3749, 0.8013], ["O", 0.4681, 0.3662, 0.8373], ["O", 0.3202, 0.0137, 0.6928], ["Nb", 0.9553, 0.7735, 0.8391], ["O", 0.6265, 0.7318, 0.738], ["O", 0.7808, 0.5706, 0.857], ["Zr", 0.5017, 0.6911, 0.9349], ["O", 0.1876, 0.3255, 0.9602], ["O", 0.5779, 0.653, 0.8573], ["O", 0.0995, 0.3703, 0.6995], ["O", 0.1923, 0.8581, 0.6403], ["O", 0.8472, 0.631, 0.9588], ["Zr", 0.8001, 0.7935, 0.6625], ["Zr", 0.3164, 0.8547, 0.669], ["O", 0.2738, 0.5987, 0.8607], ["O", 0.5349, 0.0427, 0.9606], ["O", 0.7376, 0.5917, 0.7566], ["O", 0.1881, 0.9118, 0.7709], ["O", 0.4034, 0.4232, 0.7545], ["O", 0.3361, 0.6833, 0.959], ["O", 0.4672, 0.8504, 0.9185], ["Nb", 0.8068, 0.489, 0.7782], ["O", 0.1833, 0.8471, 0.9631], ["Nb", 0.5026, 0.1801, 0.9359], ["O", 0.8917, 0.4111, 0.8964], ["Nb", 0.3322, 0.3559, 0.6617], ["O", 0.6627, 0.3939, 0.8046], ["O", 0.0006, 0.3825, 0.8474], ["Zr", 0.3734, 0.915, 0.7737], ["O", 0.8654, 0.123, 0.9069], ["O", 0.6554, 0.8232, 0.6387], ["O", 0.4894, 0.3191, 0.9136], ["O", 0.1848, 0.369, 0.643], ["Nb", 0.6334, 0.544, 0.8355], ["Zr", 0.4143, 0.6701, 0.83], ["O", 0.9335, 0.9237, 0.772], ["O", 0.06, 0.6909, 0.8471], ["Zr", 0.2615, 0.7951, 0.9329], ["Zr", 0.1206, 0.5162, 0.6692], ["O", 0.3709, 0.7787, 0.8038], ["O", 0.1873, 0.6851, 0.6914], ["O", 0.144, 0.2207, 0.7941], ["O", 0.2666, 0.4771, 0.8107], ["O", 0.3986, 0.49, 0.6995], ["O", 0.6836, 0.1999, 0.843], ["O", 0.688, 0.8475, 0.819], ["O", 0.4334, 0.8449, 0.7423], ["O", 0.8406, 0.146, 0.961], ["Zr", 0.3564, 0.3625, 0.7969], ["Zr", 0.5807, 0.5341, 0.7223], ["O", 0.3468, 0.1702, 0.7984], ["O", 0.7393, 0.9011, 0.6891], ["O", 0.2649, 0.8067, 0.8845], ["O", 0.6749, 0.8372, 0.9085], ["O", 0.0024, 0.0134, 0.9602], ["Nb", 0.1216, 0.0324, 0.7819], ["O", 0.62, 0.1236, 0.9042], ["O", 0.0782, 0.3623, 0.7542], ["O", 0.4442, 0.0989, 0.7472]]}, "definitions": "The barrier for holes is the channel's valence edge less the insulator's, and that for electrons is the insulator's conduction edge less the channel's. By our own rule, the glass's valence edge passes over one filled level for every 20 anions, which in oxides usually puts it 0.2 to 0.7 eV under the highest, and with nitrogen can put it further. Its conduction edge passes over up to as many empty levels that are spread over fewer than ten atoms.", "run_times": ["r²SCAN and HSE06 on the channel's crystal (4 atoms): 11 s on 16 vCPUs (Intel Xeon).", "melt, quench and vibrations of the glass with PET-MAD, 6 runs (104 atoms): 1,535 to 2,185 s each on 4 vCPUs (AMD EPYC).", "r²SCAN relaxation of the glass in the DFT code, 6 runs (104 atoms): 171 to 678 s each on 16 vCPUs (AMD EPYC, Intel Xeon).", "levels of the glass in the DFT code, once with HSE06 and twice with dielectric-dependent PBE0, 6 runs (104 atoms): 225 to 460 s each on 16 vCPUs (AMD EPYC, Intel Xeon).", "melt and quench of the insulator on the channel with PET-MAD, 10 runs (281 atoms): 625 to 1,730 s each on 16 vCPUs (AMD EPYC, Intel Xeon).", "r²SCAN relaxation of the stack in the DFT code, 10 runs (371 atoms): 413 to 655 s each on 16 vCPUs (AMD EPYC, Intel Xeon)."]}